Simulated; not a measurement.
{"formula": "Na2AcNpO6", "space_group": "P2_1/c", "property": "effective masses", "method": {"name": "r²SCAN without spin–orbit coupling or phonons, as the bare bands' conductivity masses, averaged over each edge's carriers at 300 K", "program": "The DFT code and BoltzTraP2 26.3.1"}, "notes": ["A carrier's mass is the harmonic mean over directions.", "The distance to the next band is the least at one k-point, among the states within 0.1 eV of the edge.", "Values are capped at 50 mₑ. A heavier mass is only rough, and the interpolation's noise can make it far too light.", "In reality an actinide's 5f bands are much changed by spin–orbit coupling and by correlation, which are left out, so the figures for any edge that is made of them are only a rough guide.", "Coordinates of k are in the reciprocal axes of the conventional cell.", "The remaining notes are on the crystal's structure and ground state.", "Where empty 5f levels set the gap, that in r²SCAN can be far narrower than a hybrid functional's, and we haven't tested it against measurement.", "With spin–orbit coupling a gap in r²SCAN is usually too narrow, so it needn't be nearer the real one than the gap without."], "caution": "Some of these results are doubtful; see the notes after them.", "structure": {"cell": {"a": 5.83, "b": 6.105, "c": 10.24, "beta": 124.34}, "sites": [["Na", "4e", 0.2332, 0.0379, 0.7338], ["Ac", "2a", 0, 0, 0], ["Np", "2d", 0.5, 0, 0.5], ["O", "4e", 0.1635, 0.1573, 0.4571], ["O", "4e", 0.2684, 0.7235, 0.419], ["O", "4e", 0.3939, 0.079, 0.2796]], "relaxed_in": "r²SCAN", "starting_structure": "a calculated one from the Alexandria database"}, "values": {"electron_mass_mₑ": "over 50", "electron_masses_by_direction_mₑ": {"at 16° from c": "over 50", "at 16° from the normal to the bc plane": "over 50", "along b": "over 50"}, "electron_density_of_states_mass_mₑ": "over 50", "conduction_bottom_at": "Γ", "distance_to_the_next_conduction_band_eV": 0.0, "hole_mass_mₑ": 4.0, "hole_masses_by_direction_mₑ": {"at 3° from the normal to the bc plane": 3.1, "at 3° from c": 3.9, "along b": 5.5}, "hole_density_of_states_mass_mₑ": 7.2, "effective_density_of_valence_states_at_300_K_per_cm3": 4.9e+20, "valence_top_at": "Γ", "distance_to_the_next_valence_band_eV": 0.0}, "ground_state": {"method": "r²SCAN", "program": "dft", "energy_above_hull_meV_per_atom": 47, "magnetic_order": "none"}, "notes_on_the_results": {"notes": ["Electrons, whose edge lies at Γ: 2100 mₑ at 16° from c, 2700 at 16° from the normal to the bc plane and 4300 along b, with a harmonic mean of 2800. Their density-of-states mass, with all bands and valleys, is 58 mₑ. At the edge's own wavevector, the next band lies 0.01 eV higher. Among the states within 0.1 eV of the edge, that vertical distance falls to zero.", "With spin–orbit coupling the conduction bottom is at the zone-boundary point k = (0.5, 0, 0), so the electrons' masses may differ from these.", "The gap of these bands, 1.39 eV, is well under HSE06's with spin–orbit coupling, 2.57, so their edges may be other states than the real ones, or have other shapes."], "on_the_method": {"known_error": "We have no test on bands as narrow as its electrons' and holes', whose masses depend strongly on the functional, and whose real carriers often hop as small polarons."}}, "run_times": {"this_property": ["r²SCAN single point with band energies, 5 runs (20 atoms, 36 k-points): from 16 s (bands at 63 k-points) to 76 s (bands at 320 k-points) on 16 vCPUs (Intel Xeon), summing to 3.9 min.", "r²SCAN single point with band energies (20 atoms, 36 k-points, bands at 1 k-point): 22 s on 4 vCPUs (Intel Xeon).", "BoltzTraP2, band interpolation and Boltzmann transport (20 atoms, 9 bands, 583 irreducible k-points): 6 s on 4 vCPUs (Intel Xeon).", "Together these used 64 vCPU-minutes."]}}